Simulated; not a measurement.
{"formula": "Rh5Pd", "space_group": "Cmmm", "property": "relaxed structure and formation energy", "method": {"name": "r²SCAN", "program": "dft", "known_error": "On alloys and other crystals with few anions or none in our tests, it missed measured formation enthalpies by 0.05 eV per atom and volumes by 1.5% on average. Its competing phases and elements may have used any of our builds. Put on one zero, their energies agreed within 0.13 meV per atom in nine of ten, but about one magnetic run in fifty ended in another state."}, "notes": ["A learned potential took the relaxation's first steps, and DFT finished it. No distortion of lower symmetry was looked for, except any that an order of spins or orbitals brings, so the crystal may be unstable against one.", "The hull is built from a list of measured and predicted phases of these elements, in the same method. Most of those were relaxed by a learned potential and then loosely by DFT, which in a few left the potential's cell as it was.", "In our tests the cohesive energies of 22 transition metals missed by 0.4 eV per atom on average, and a compound carries its elements' errors in proportion.", "The states at the Fermi level are averaged over about 0.1 eV.", "A label such as Rh1 counts that element's sites, in the structure's order.", "The formation energy is relative to fcc Rh and fcc Pd (ferromagnetic in r²SCAN, unlike the real metal; the moments lower that metal by about 10 meV per Pd atom).", "Our list of phases has no other structure of this formula, so none was compared."], "values": {"formation_energy_eV_per_atom": 0.057, "energy_above_hull_meV_per_atom": 57, "cohesive_energy_eV_per_atom": 5.16, "band_gap_eV": 0.0, "states_at_fermi_level_per_eV_per_atom": 1.45, "unenhanced_sommerfeld_coefficient_mJ_per_K2_per_mol_of_atoms": 3.43, "density_g_per_cm3": 12.35, "volume_Å3_per_atom": 13.91, "magnetic_order": "none", "dimensions_of_bonding": 3, "is_polar": false, "nearest_neighbours_Å": {"Rh–Rh": 2.64, "Rh–Pd": 2.7}, "neighbours": {"Rh1": "4 Pd at 2.70 Å and 8 Rh (4 at 2.72 and 4 at 2.73 Å) [cuboctahedron]", "Rh2": "10 Rh at 2.66 to 2.72 Å and 2 Pd at 2.72 Å [cuboctahedron]", "Rh3": "10 Rh at 2.64 to 2.73 Å and 2 Pd at 2.73 Å [cuboctahedron]", "Pd": "12 Rh (4 at 2.70, 4 at 2.72 and 4 at 2.73 Å) [cuboctahedron]"}, "shortest_distances_of_other_pairs_Å": {"Pd–Pd": 3.81}, "lowest_mixture_of_other_formulas": [{"formula": "Rh", "share_of_atoms": 0.833}, {"formula": "Pd", "share_of_atoms": 0.167}], "energy_above_that_mixture_meV_per_atom": 57}, "structure": {"cell": {"a": 3.814, "b": 11.47, "c": 3.817}, "sites": [["Rh", "2a", 0, 0, 0], ["Rh", "4i", 0, 0.3314, 0], ["Rh", "4j", 0, 0.1704, 0.5], ["Pd", "2c", 0.5, 0, 0.5]], "relaxed_in": "r²SCAN", "before_relaxation": {"source": "a calculated one from the Alexandria database", "space_group": "Cmmm", "cell": {"a": 3.848, "b": 11.604, "c": 3.86}, "sites": [["Rh", "2a", 0, 0, 0], ["Rh", "4i", 0, 0.3312, 0], ["Rh", "4j", 0, 0.1699, 0.5], ["Pd", "2c", 0.5, 0, 0.5]]}}, "notes_on_the_results": {"notes": ["No lower state came from starting with parallel or opposed spins."]}, "run_times": {"relaxation_and_ground_state": ["The learned potential PET-MAD, first guess at the structure, which DFT may not use (6 atoms): 10 s on 4 vCPUs (Intel Xeon).", "r²SCAN single point, 21 runs: from 6 s (6 atoms, 378 k-points, light settings) to 26 s (12 atoms, 200 k-points, spin-polarised, light settings) on 4 vCPUs (AMD EPYC), summing to 4.9 min.", "r²SCAN relaxation (6 atoms, 480 k-points, 4 steps): 8 s on 4 vCPUs (AMD EPYC).", "r²SCAN relaxation (6 atoms, 972 k-points, 4 steps): 8 s on 16 vCPUs (AMD EPYC).", "r²SCAN single point with band energies (6 atoms, 540 k-points, bands at 375 k-points): 12 s on 4 vCPUs (AMD EPYC).", "Together these used 24 vCPU-minutes."]}}